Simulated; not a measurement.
{"formula": "CaMo3O(PO4)3", "space_group": "P2_1/m", "property": "Bader charges", "method": {"name": "r²SCAN+U (U = 2.7 eV on Mo), with Bader's analysis of the density", "program": "our DFT code", "known_error": "In our tests on over 100 crystals, our DFT code's and VASP's mean charges of an element differed by 0.01 e in the median, and by about 0.3 e at most, in perchlorates, where our DFT code's match a calculation with all the electrons."}, "notes": ["Sites are numbered by element in the order of the structure's list, and are given only where an element's atoms differ by 0.05 e or more.", "A Bader charge is not an oxidation state: in a salt it's usually smaller, and in an alloy it also counts how the atoms share the space.", "Our own script averages the atoms' charges, and gives any maximum of the density on a bond between two like atoms of a non-metal or metalloid to those atoms.", "The remaining notes are on the crystal's structure and ground state.", "The gap in r²SCAN+U may be too narrow, but a U on Mo or W can also open a gap in a crystal that is really a metal.", "r²SCAN+U can choose the wrong magnetic order, or give one to a crystal that really has none."], "caution": "The crystal's structure or ground state is in some doubt; see the notes after the results.", "values": {"mean_charges_e": {"Ca": 1.7, "Mo": 2.06, "P": 3.88, "O": -1.5}, "charges_of_unlike_sites_e": {"Mo1": 2.03, "Mo2": 2.04, "Mo3": 2.11, "O1": -1.48, "O2": -1.26, "O3": -1.52, "O4": -1.53, "O5": -1.5, "O6": -1.53, "O7": -1.51, "O8": -1.53, "O9": -1.53, "O10": -1.54}, "mean_basin_volumes_Å3": {"Ca": 13.1, "Mo": 13.5, "P": 2.8, "O": 15.2}}, "structure": {"cell": {"a": 7.51, "b": 6.612, "c": 10.638, "beta": 99.42}, "sites": [["Ca", "2e", 0.3452, 0.25, 0.8073], ["Mo", "2a", 0, 0, 0], ["Mo", "2e", 0.3515, 0.25, 0.2108], ["Mo", "2e", 0.7617, 0.25, 0.4397], ["P", "2e", 0.2186, 0.25, 0.4989], ["P", "2e", 0.6748, 0.25, 0.1094], ["P", "2e", 0.7465, 0.25, 0.7636], ["O", "2e", 0.0295, 0.25, 0.4189], ["O", "2e", 0.1084, 0.25, 0.102], ["O", "2e", 0.3614, 0.25, 0.41], ["O", "2e", 0.4822, 0.25, 0.0343], ["O", "2e", 0.6425, 0.25, 0.2506], ["O", "2e", 0.8165, 0.25, 0.6387], ["O", "2e", 0.9173, 0.25, 0.8711], ["O", "4f", 0.2262, 0.5526, 0.9085], ["O", "4f", 0.2511, 0.0675, 0.591], ["O", "4f", 0.3745, 0.5697, 0.2158]], "relaxed_in": "r²SCAN+U (U = 2.7 eV on Mo)", "starting_structure": "a calculated one from the Alexandria database"}, "ground_state": {"method": "r²SCAN+U", "program": "our DFT code", "energy_above_hull_meV_per_atom": 43, "magnetic_order": "ferrimagnetic", "kind_of_order_is_decided_in_this_method": false}, "notes_on_the_results": {"notes": ["The remaining notes are on the crystal's structure and ground state.", "The magnetic order is undecided, since the lowest states are too close to rank with confidence.", "The gap depends on the order: in r²SCAN+U and on the same k-points, another state, with opposed spins and no net moment, has a gap that is 0.23 eV wider.", "A U works against bonds between atoms of Mo or W, and favours moments in their place. In this crystal, atoms of Mo or W have moments, and their polyhedra share edges or faces. Not all such neighbours really bond. But if these do, their moments, their couplings and the gap may be false, and a form with shorter bonds may be more stable. An oxide may also seem much more stable than it is: of 36 with such moments, the U lowered the energy above the hull in 28, and by over 100 meV per atom in 11."]}, "run_times": {"this_property": ["Our DFT code, r²SCAN+U single point with Bader charges (40 atoms, 72 k-points, spin-polarised): 83 s on 16 vCPUs (AMD EPYC)."]}}